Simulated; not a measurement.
{"fragment": "RuO4", "formula": "RuO4", "face": "Ru(0001)", "about": "Part of a network of reactions for the thermal atomic layer deposition of Ru on itself. The slab was cut from the crystal at rev-vdW-DF2's lattice (a = 2.711, c = 4.276 Å), and is 6.4 Å thick, with its lowest 50% of atoms held. In rev-vdW-DF2's tests of this slab with Cl, CO and an adatom, a finer k-mesh than the energies' moved an energy of adsorption by up to 0.01 eV (0.5%), a wider cell (where the site was the same) by 0.01 eV (0.6%), and more held layers by 0.07 eV (3.3%), where the percentages are of those energies' mean size.", "method": "Plane-wave PAW DFT. rev-vdW-DF2 made the structures and vibrations, from starts that learned potentials proposed, and r²SCAN+rVV10, optB88-vdW and RPBE are single points on those structures. optB88-vdW is close kin to rev-vdW-DF2, so their agreement shows little, and RPBE has no dispersion, so it binds large fragments too weakly. A star marks what is adsorbed. Each fragment is alone in its cell on a clean face, where a film that grows is crowded and rough. Energies are electronic, with no zero-point energy unless they say so. The slab is Ru64, with its lowest 32 atoms held, in a cell of 1.02 nm² by 22.5 Å, with a dipole correction. Its k-mesh is 2×2 shifted for structures and 3×3 shifted for energies, which are extrapolated from a Gaussian smearing of 0.2 eV. Each energy had a search for lower electronic states. rev-vdW-DF2's also tested for a magnet, and the other methods have spin only where it found one. Free molecules and solids were relaxed in rev-vdW-DF2 too, in cells and meshes of their own, and each method has one cutoff for them and the slab. Atoms count as bonded within 1.22 times the sum of their covalent radii plus 0.1 Å, and hollows of different stacking aren't told apart. Wavenumbers are with the slab held still, so by the reduced mass the stretch of a bond to one of its atoms is too low, by up to about half where that atom is much the lighter.", "search": "The learned potential PET-MAD relaxed 64 starts, which were made by bringing the free molecule down onto the face, and as that could put its centre on the slab, 48 more that were docked. It then tried 32 changes to the lowest. Another learned potential relaxed 96 more starts. DFT relaxed 5 of the proposed structures.", "known_errors": ["Against 9 binding energies of H, O and small molecules on Ru, Rh and Ir, derived from measurements, the mean absolute error was 0.33 eV (29% of the mean size) in rev-vdW-DF2, 0.49 (43%) in r²SCAN+rVV10, 0.33 (29%) in optB88-vdW and 0.29 (25%) in RPBE. In rev-vdW-DF2, all of them were too strong. RPBE's error is mostly that of NH₃ and two alkanes, which it binds too weakly or not at all. In rev-vdW-DF2, 7 differences between them of over 0.2 eV (0.61 on average) were 25% off, and 100% had the right sign. So rev-vdW-DF2 missed our pass mark (0.2 eV and 25%, with differences under 50% off and 85% right in sign). Trends between faces are barely tested. No measured case had a halogen, a precursor or a large ligand, or was on Mo or a compound.", "In all 26 whole reactions that were checked against tabulated enthalpies (of metal halides, carbonyls and RuO₄), all four methods put the way from the gaseous precursor to the film too far uphill, by a mean 1.6 to 1.9 eV a molecule (47% to 57% of the mean size). Their spread doesn't show this error, and how it's shared among the steps is unknown.", "A random 75 early fragments were searched again, about three times as hard and from another seed. In rev-vdW-DF2 that found a state over 0.1 eV lower (3% of a mean formation energy) in 6 of them, by at most 0.8 eV. The larger ones among them had had about 50 to 65 starts on PET-MAD, where later ones have 112."], "first_starts_that_became_something_else_on_PET-MAD": {"RuO3* + O*": 20, "RuO2* + 2 O*": 5}, "adsorption_energy_eV": {"reaction": "RuO4(g) → RuO4*", "rev-vdW-DF2": -4.7, "r²SCAN+rVV10": -5.44, "optB88-vdW": -4.7, "RPBE": -2.85, "range": "2.59 eV, 59% of their mean size (0.74 eV without RPBE)", "signs": "agree"}, "formation_energy_eV": {"reaction": "Ru(solid) + 4 H2O(g) → RuO4* + 4 H2(g)", "rev-vdW-DF2": 1.71, "r²SCAN+rVV10": 1.75, "optB88-vdW": 1.39, "RPBE": 3.13, "range": "1.74 eV, 87% of their mean size (0.36 eV without RPBE)", "signs": "agree"}, "desorption": {"about": "Whole, by detailed balance with an ideal gas, assuming that every collision sticks with no barrier, on 15 sites a nm². It may react sooner. The adsorbate's atoms vibrate harmonically on a rigid slab, with imaginary modes and those under 50 cm⁻¹ raised to that, which understates the entropy of what is loosely bound.", "°C": [200, 300, 400], "rev-vdW-DF2_zero_point_change_on_adsorbing_eV": -0.04, "free_energy_of_adsorption_at_10_Pa_eV": {"rev-vdW-DF2": [-3.49, -3.25, -3.01], "r²SCAN+rVV10": [-4.24, -3.99, -3.75], "optB88-vdW": [-3.49, -3.25, -3.0], "RPBE": [-1.65, -1.4, -1.16]}, "log10_rate_constant_per_s": {"rev-vdW-DF2": [-33.4, -24.8, -18.8], "r²SCAN+rVV10": [-41.3, -31.3, -24.3], "optB88-vdW": [-33.4, -24.8, -18.8], "RPBE": [-13.8, -8.6, -5.0], "range": [27.5, 22.7, 19.3], "range_without_RPBE": [7.9, 6.5, 5.5]}}, "in_rev-vdW-DF2": {"bonded": "Ru to 3 Ru; O to 3 Ru (×2); O to 1 Ru (×2)", "bonds_to_the_slab_Å": {"Ru1–Ru(s)": [2.46, 2.67, 2.67], "O2–Ru(s)": [2.02, 2.09, 2.25], "O3–Ru(s)": [2.02, 2.09, 2.25], "O4–Ru(s)": [1.95], "O5–Ru(s)": [1.95]}, "own_bonds_Å": {"Ru1–O2": 2.38, "Ru1–O3": 2.37, "Ru1–O4": 1.83, "Ru1–O5": 1.83}, "bader_charge_e": -2.16, "bader_charges_e": {"Ru1": 1.1, "O2": -0.89, "O3": -0.89, "O4": -0.75, "O5": -0.75}, "work_function_eV": {"clean": 5.3, "with_it": 5.43}, "d_band_centre_of_the_bonded_atoms_when_clean_eV": -1.46, "largest_move_of_a_slab_atom_Å": 0.17, "wavenumbers_cm-1": "52 109 114 155 180 206 208 306 335 428 429 453 480 643 652", "poses_and_their_eV_above_it_on_the_structures_mesh": [["Ru to 3 Ru; O to 3 Ru (×2); O to 1 Ru (×2)", 0.0], ["Ru to 3 Ru; O to 2 Ru (×3); O to 1 Ru", 0.04]], "structure_Å": "Ru1 0.00 0.00 2.04; O2 -2.29 -0.30 1.48; O3 -0.88 2.12 1.48; O4 1.70 0.68 2.08; O5 0.25 -1.81 2.08; Ru(s) 0.30 -1.84 0.13; Ru(s) -1.20 0.69 0.00; Ru(s) 1.75 0.66 0.13; Ru(s) -2.44 -1.70 0.03; Ru(s) -3.77 0.56 0.03; Ru(s) -2.38 2.98 0.03; Ru(s) 0.25 2.96 0.03"}, "doubts": ["Some of these results are doubtful; see the notes after them."], "notes_on_the_results": {"doubts": ["In DFT 3 of its 5 starts didn't stay whole, and the lowest of those became RuO2* + 2 O*, so this minimum may be a high and short-lived one, whose energy is no guide to how strongly the face binds it."]}, "run_times": ["a search for a fragment's poses with the learned potential PET-MAD (69 atoms): 310 s on 16 vCPUs (AMD EPYC).", "relaxations with a learned potential, and not DFT (69 atoms): 26 s on one shared H100.", "rev-vdW-DF2 relaxation of a slab, 6 runs (64 to 69 atoms): 29 to 137 s each on 16 vCPUs (AMD EPYC).", "rev-vdW-DF2 single point on a slab, with a search for lower electronic states, 4 runs (64 to 69 atoms): 16 to 310 s each on 16 vCPUs (AMD EPYC).", "r²SCAN+rVV10 single point on a slab, with a search for lower electronic states, 2 runs (64 to 69 atoms): 130 to 139 s each on 16 vCPUs (AMD EPYC).", "optB88-vdW single point on a slab, with a search for lower electronic states, 2 runs (64 to 69 atoms): 32 to 48 s each on 16 vCPUs (AMD EPYC).", "RPBE single point on a slab, with a search for lower electronic states, 2 runs (64 to 69 atoms): 24 to 31 s each on 16 vCPUs (AMD EPYC).", "rev-vdW-DF2 force constants of an adsorbate by finite differences in the DFT code (69 atoms): 356 s on 16 vCPUs (AMD EPYC)."]}